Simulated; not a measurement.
{"formula": "Mg2SeS", "space_group": "P-4m2", "property": "piezoelectric response", "method": {"name": "r²SCAN, from the Berry phases and stresses of strained cells, the Born charges and the vibrations at Γ, at 0 K", "program": "dft", "known_error": "In our tests of r²SCAN on three crystals like wurtzite, d₃₃ was 2 to 20% from the measured one, and a soft crystal's coefficients, or those whose electrons' and atoms' parts largely cancel, can be much further off."}, "notes": ["The coefficients are the independent ones of one domain, in Voigt's notation, with x along a and y in the plane of a and b. e is for a held strain, and d for a free crystal. Both change sign in the inverted crystal.", "The remaining notes are on the crystal's structure and ground state.", "The gap in r²SCAN is typically 20 to 30% too narrow, by our tests."], "values": {"largest_longitudinal_e_C_per_m2": 0.3, "largest_longitudinal_d_pC_per_N": 5.3, "largest_shear_d_pC_per_N": 9.1, "size_of_hydrostatic_d_pC_per_N": 0.0, "largest_longitudinal_g_mV_m_per_N": 87.8, "largest_thickness_coupling_k2_percent": 1.7, "largest_shear_thickness_coupling_k2_percent": 4.0, "largest_clamped_film_e31f_C_per_m2": 0.27, "largest_harvesting_figure_GPa": 1.2, "e_C_per_m2": {"e15": 0.26, "e31": 0.26}, "d_pC_per_N": {"d15": 9.1, "d31": 4.5}, "elastic_constants_GPa": {"C11": 87.3, "C12": 29.3, "C13": 47.4, "C33": 68.0, "C44": 28.4, "C66": 11.0}}, "structure": {"cell": {"a": 4.106, "c": 5.797}, "sites": [["Mg", "2g", 0, 0.5, 0.2627], ["Se", "1a", 0, 0, 0], ["S", "1c", 0.5, 0.5, 0.5]], "relaxed_in": "r²SCAN", "starting_structure": "a calculated one from the Materials Project"}, "ground_state": {"method": "r²SCAN", "program": "dft", "energy_above_hull_meV_per_atom": 26, "magnetic_order": "none"}, "notes_on_the_results": {"notes": ["The longitudinal e is largest in size along (x, y, z) = (0.82, 0.00, 0.58), at +0.30 C/m². Of that, −0.48 comes from the electrons with the atoms held, and +0.78 from the atoms' shifts.", "A plate's most nearly longitudinal thickness vibration has a coupling k² of up to 1.7%, with the plate's normal along (x, y, z) = (0.81, 0.00, 0.58). Along it, the static permittivity with the cell held is 6.5, and the stiffness against stretching is 93 GPa. A shear thickness vibration's k² is up to 4.0%, with the normal along (x, y, z) = (0.50, 0.50, 0.71). Its motion is along (x, y, z) = (0.71, −0.71, 0.00), with an e of 0.26 C/m² in size and a stiffness at zero field of 28.7 GPa. The static permittivity along that normal is 6.5.", "In a film that its substrate holds in the plane, the transverse coefficient e₃₁,f, which is the charge on its faces for a stretch in the plane, is up to 0.27 C/m² in size, with the film's normal along (x, y, z) = (0.82, 0.00, 0.58). With that normal, e₃₁,f is −0.27 C/m² for a stretch along (x, y, z) = (0.00, 1.00, 0.00), against −0.26 for one across that. Of the −0.27, +0.42 comes from the electrons with the atoms held, and −0.69 from the atoms' shifts, to which the vibration at 311 cm⁻¹ (55% Mg and 43% S, by kinetic energy) gives −0.35. The harvesting figure e₃₁,f²/ε is up to 1.2 GPa, with the normal along (x, y, z) = (0.82, 0.00, 0.58), where the film's relative permittivity is 6.6.", "In size, the largest longitudinal d is 5.3 pC/N, along (x, y, z) = (0.82, 0.00, 0.58). The largest voltage coefficient g of a plate with electrodes on its faces, which is d over the free crystal's permittivity, both along its normal, is 87.8 mV m/N, along (x, y, z) = (0.82, 0.00, 0.58). The largest shear coefficient of any cut is 9.1 pC/N in size, with the field along c, and the shear in the plane normal to the field. The crystal isn't polar, so an equal pressure on all sides gives no polarisation."]}, "run_times": {"this_property": ["r²SCAN DFPT Γ-point phonons, permittivity and Born charges with their ground state (4 atoms, 96 k-points, further k-points of its own for the field's response): 31 s on 4 vCPUs (Intel Xeon 6975P-C).", "r²SCAN single point with Berry-phase polarisation, 5 runs (4 atoms, 180 k-points): 4 to 9 s each on 4 vCPUs, summing to 32 s.", "Together these used 4.2 vCPU-minutes."]}}